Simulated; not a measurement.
{"formula": "Sr2CeIrO6", "space_group": "P2_1/c", "property": "Bader charges", "method": {"name": "r²SCAN, with Bader's analysis of the density", "program": "our DFT code", "known_error": "In our tests on over 100 crystals, our DFT code's and VASP's mean charges of an element differed by 0.01 e in the median, and by about 0.3 e at most, in perchlorates, where our DFT code's match a calculation with all the electrons."}, "notes": ["A Bader charge is not an oxidation state: in a salt it's usually smaller, and in an alloy it also counts how the atoms share the space.", "Our own script averages the atoms' charges, and gives any maximum of the density on a bond between two like atoms of a non-metal or metalloid to those atoms.", "Electrons between the atoms, as in an electride, count as an atom's unless the density has a maximum there.", "The values leave out spin–orbit coupling.", "The remaining notes are on the crystal's structure and ground state.", "r²SCAN leaves the 4f electron of trivalent Ce at the Fermi level, which can make an insulator a metal. A partly filled 4f shell has several states in r²SCAN, and a calculation can end in one that is up to 0.1 eV per atom above the lowest.", "Without a U, r²SCAN can turn an insulating oxide or halide with moments into a metal.", "The magnetic orders were compared without spin–orbit coupling, which is strong on Ir, and can change which is lowest.", "r²SCAN can give a metal moments that are too large, or that the real one lacks, and can choose the wrong order."], "caution": "The crystal's structure or ground state is in some doubt; see the notes after the results.", "values": {"mean_charges_e": {"Sr": 1.62, "Ce": 2.25, "Ir": 1.82, "O": -1.22}, "mean_basin_volumes_Å3": {"Sr": 16.7, "Ce": 15.2, "Ir": 12.0, "O": 13.4}}, "structure": {"cell": {"a": 5.841, "b": 5.877, "c": 10.042, "beta": 124.99}, "sites": [["Sr", "4e", 0.2628, 0.0368, 0.7516], ["Ce", "2a", 0, 0, 0], ["Ir", "2d", 0.5, 0, 0.5], ["O", "4e", 0.1887, 0.0178, 0.266], ["O", "4e", 0.2668, 0.7066, 0.0411], ["O", "4e", 0.3438, 0.2293, 0.0418]], "relaxed_in": "r²SCAN", "starting_structure": "a measured one from the Crystallography Open Database"}, "ground_state": {"method": "r²SCAN", "program": "our DFT code", "energy_above_hull_meV_per_atom": 15, "magnetic_order": "ferromagnetic", "kind_of_order_is_decided_in_this_method": false}, "notes_on_the_results": {"notes": ["The remaining notes are on the crystal's structure and ground state.", "The magnetic order is undecided, since the lowest states are too close to rank with confidence.", "Spin–orbit coupling takes the ground state's density of states at the Fermi level from 0.16 to 0.24 per eV per atom."]}, "run_times": {"this_property": ["Our DFT code, r²SCAN single point with Bader charges (20 atoms, 336 k-points, spin-polarised): 91 s on 16 vCPUs (AMD EPYC)."]}}